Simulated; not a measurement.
{"formula": "PbC10N2H8Br2", "space_group": "C2/m", "property": "lattice thermal conductivity", "of": {"temperature_K": 600}, "method": {"name": "the phonons' Boltzmann equation by relaxation times, with three-phonon and isotope scattering, and wave-like tunnelling between branches, on forces from r²SCAN+rVV10", "program": "The DFT code and phono3py 4.13, with our own scripts for the force constants", "known_error": "In our tests near 300 K, some in PBEsol, crystals that were too anharmonic for this method or had imaginary modes came out at 0.3 to 4 times the measured value."}, "notes": ["Hydrogen's zero-point motion is large, and its effect on the force constants is left out. An element's sites are numbered in the order in which the structure lists them.", "Wavevectors q are in the reciprocal axes of the conventional cell.", "The vibrations are calculated without spin–orbit coupling, which can shift them with such heavy atoms.", "The remaining notes are on the crystal's structure and ground state.", "Without spin–orbit coupling, the gap in r²SCAN+rVV10 of a halide of Tl or Pb is typically about 10% too narrow."], "caution": "Some of these results are doubtful; see the notes after them.", "structure": {"cell": {"a": 12.064, "b": 12.419, "c": 4.135, "beta": 97.69}, "sites": [["N", "4g", 0, 0.2146, 0], ["H", "8j", 0.1475, 0.2228, 0.8], ["H", "8j", 0.1551, 0.4202, 0.7921], ["Pb", "2a", 0, 0, 0], ["C", "4g", 0, 0.4405, 0], ["C", "8j", 0.0823, 0.2701, 0.8902], ["C", "8j", 0.0856, 0.3815, 0.8858], ["Br", "4i", 0.1825, 0, 0.5722]], "relaxed_in": "r²SCAN+rVV10", "starting_structure": "a measured one from the Crystallography Open Database"}, "values": {"conductivity_W_per_m_K": null}, "ground_state": {"method": "r²SCAN+rVV10", "program": "dft", "energy_above_hull_meV_per_atom": 192, "magnetic_order": "none"}, "notes_on_the_results": {"notes": ["The conductivity isn't settled, since the fitted force constants give imaginary phonons, among them one of 28i cm⁻¹ at q = (0, 0, 1/2) (in the Brillouin zone of C2/m), with 65% of its kinetic energy on C (35% on C3 and 30% on C2), 18% on H (11% on H2) and 11% on Br, so the crystal may be unstable at 0 K in this method, though the error from the fit or the k-points can be as large in a soft mode.", "With the imaginary modes simply left out, phono3py gives 2.3 W/(m K) at 600 K, as a mean over directions, with principal values from 0.11 to 3.9. That is by relaxation times and tunnelling, and without four-phonon scattering. It may be far off, and counts as no value. In our test in DFT, five real crystals with modes of up to 110i cm⁻¹ came out at 0.3 to 1.9 times their measured conductivities.", "Its harmonic spectrum, by frozen waves, leaves it unsettled whether any mode is imaginary. The lowest came out at 34i cm⁻¹ at q = (0, 0, 1/2)."]}, "run_times": {"this_property": ["Drawing of randomly displaced supercells: 3 s on 4 vCPUs (AMD EPYC).", "r²SCAN+rVV10 single point, 74 runs: from 5 s (69 atoms, 4 k-points) to 17 s (115 atoms, 2×2×2 k-mesh) on 16 vCPUs (AMD EPYC), summing to 11 min.", "r²SCAN DFPT permittivity and Born charges with their ground state (23 atoms, 64 k-points, further k-points of its own for the field's response): 18 s on 16 vCPUs (AMD EPYC).", "phono3py, harmonic phonons, after a fit of force constants to given forces (23 atoms, 198 q-points): 2.3 min on 16 vCPUs (AMD EPYC).", "phono3py, phonon Boltzmann transport by relaxation times with three-phonon scattering, after a fit of force constants to given forces (23 atoms, 198 q-points): 3.5 min on 16 vCPUs (AMD EPYC).", "Together these used 4.7 vCPU-hours."]}}